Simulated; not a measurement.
{"material": "amorphous SiO₂/largely crystalline HfO₂ with an oxide layer of In, at 3.6×10¹⁴ cations/cm²", "family": "thinner and thicker dipole layers between amorphous silica and largely crystalline hafnia", "design": {"dopant": "In", "codopant": null, "share": 50, "cations": 4}, "added_cations_1e14_per_cm2": {"In": 3.63}, "method": "Learned potentials made this structure. NEP89 quenched the two films, and PET-MAD relaxed them, and then, with every mass set to 25 u, melted the middle of the stack at 5000 K, held it at 3200 K for 4.5 ps, cooled it to 1400 K in 9 ps and then to 100 K, and relaxed it. r²SCAN at 500 eV (PAW, Γ point, dipole correction) then relaxed it for up to 12 steps, towards 0.12 eV/Å. Atoms tagged 0 stayed where the potentials put them, and those tagged 2 moved as one body. The undoped stacks' and crystalline oxides' values were calculated beforehand in the DFT code, with the same PAW files. A threshold shift is the vacuum step of a blank, which is the same stack with a layer of HfO₂, less this stack's. The blank's layer has as many cations as this one. What HSE06 adds to the blank is taken from a blank with eight. No cell was tested for whether bonds still join the silica to the hafnia.", "check_against_measurements": "At this dose the method failed its check. With La, Al and Y, mean shifts from the blank were 0.165 V off, where predicting no shift gives 0.166, though the three came out in the measured order. From the stack with no layer, which wasn't the check's zero, they were 0.05 V off. The measured values were interpolated or scaled from other doses, and the other elements and quantities are unchecked at this one. No measured shift was compared for In.", "limits": "There is no silicon channel, gate metal or fixed charge, and the layer was put at the interface by hand. The potentials have no explicit long-range electrostatics. PET-MAD's energies favour large dipoles more than r²SCAN's do, so it probably exaggerates differences between layers. The slab's free faces can set its gap. The melt's height is fixed by an assumed volume for each oxide, which the added thickness mostly repeats.", "note": "This is one small glass. Its step scatters from glass to glass by 0.6 to 1.2 V, depending on the layer, so only the mean of many is a prediction. A state's shares are as the DFT code divides it among the atoms, and another division would give other shares.", "zero_of_the_shifts": "The blank only adds HfO₂ to HfO₂, which should shift nothing, yet its vacuum step lies 0.21 ± 0.05 V from that of the stack with no layer, for an unknown cause. So the zero of these shifts is unsure by about that much, and those from the blank were mostly more negative than the measured ones. This layer's mean shift is negative from the blank and positive from the stack with no layer, so the calculation doesn't show which way it moves a threshold.", "threshold_shift_of_all_cells_V": {"mean": -0.152, "standard_error": 0.062, "cells": 127, "mean_from_the_stack_with_no_layer": 0.06}, "r2SCAN": {"vacuum_step_hafnia_less_silica_eV": -1.605, "slab_gap_eV": 3.707, "highest_filled_state_shares": {"O": 0.95, "Si": 0.0, "Hf": 0.04, "In": 0.01}, "lowest_empty_state_shares": {"O": 0.5, "Si": 0.01, "Hf": 0.2, "In": 0.28}, "threshold_shift_V": 0.183, "largest_force_left_eV_per_angstrom": 0.091, "dopants": {"In": {"effective_coordination_number": 4.6, "oxygen_bond_angstrom": 2.123, "share_of_its_oxygens_on_Si": 0.47, "share_of_its_oxygens_on_Hf": 0.79}}, "Si_O_Si_bridges": 41, "oxygens_on_one_Si": 14, "O_O_bonds": 0}, "HSE06_on_that_structure": {"vacuum_step_hafnia_less_silica_eV": -1.71, "slab_gap_eV": 4.784}, "structure_from_the_learned_potentials": {"cell_angstrom": [10.5, 10.5, 28.0], "elements": "O Si Si Si O O O Si O O O O O O O Si O O Si Si O O Si O O Si O O Si O Si O Si O Si O O O Si O O O O O Si Si O O O Si O O O O Si O O Si O O O O O Si O Si O Si Si Si O O O O Hf O O O Hf Hf O Hf O Hf Hf O O Hf O O O O Hf O O O O Hf Hf O O O Hf O O Hf O O O O Hf O Hf Hf O O Hf Hf Hf O O O O O O O O O Hf O O Hf Hf Hf Hf O O O O Hf O O O O O O In O In O O In In O", "tags": "0001010110010101001110110111000101111000000100001001010101111010110001011212121111122222121211121222222211212221121212112122121111212212112221111111111111", "positions_angstrom": [[7.743, 0.365, 5.714], [9.655, 6.299, 8.333], [7.18, 1.645, 6.589], [7.905, 6.872, 10.901], [1.966, 5.513, 5.916], [2.454, 3.373, 9.812], [10.245, 7.582, 7.548], [2.769, 9.636, 10.457], [2.593, 0.748, 10.716], [6.762, 8.245, 5.52], [7.498, 1.3, 8.167], [2.027, 8.87, 11.729], [8.402, 5.485, 7.682], [5.91, 9.627, 12.653], [0.429, 5.288, 8.254], [1.86, 8.396, 13.31], [3.124, 0.401, 6.94], [3.268, 7.054, 7.678], [4.14, 2.357, 15.326], [5.521, 3.589, 13.21], [7.007, 5.526, 11.073], [9.973, 4.476, 5.963], [5.363, 5.674, 11.28], [4.892, 6.693, 12.418], [5.882, 6.712, 7.507], [8.333, 3.55, 13.978], [8.637, 7.332, 12.267], [6.849, 10.316, 10.332], [1.796, 0.036, 7.81], [5.55, 1.588, 6.39], [4.544, 6.226, 8.265], [3.604, 0.801, 15.517], [3.195, 3.532, 8.357], [9.086, 6.742, 9.784], [10.129, 1.884, 12.23], [6.711, 7.923, 10.565], [9.626, 3.141, 13.121], [1.057, 1.199, 8.705], [6.973, 10.341, 8.716], [4.412, 6.795, 5.38], [4.245, 4.676, 7.883], [9.366, 8.758, 5.528], [4.045, 2.17, 8.466], [8.054, 2.776, 15.386], [7.913, 9.271, 6.109], [8.308, 4.665, 6.285], [7.144, 5.593, 5.481], [2.264, 9.379, 8.856], [4.679, 2.326, 13.781], [2.872, 6.86, 6.101], [5.365, 10.351, 8.358], [4.675, 6.147, 9.873], [7.734, 9.245, 7.757], [4.33, 9.185, 10.564], [6.051, 6.814, 5.895], [0.444, 2.392, 10.957], [7.751, 3.126, 6.259], [5.854, 9.198, 11.084], [3.325, 8.319, 14.103], [5.581, 4.641, 14.42], [9.044, 0.217, 14.629], [1.903, 3.441, 7.345], [8.573, 5.11, 14.241], [0.908, 4.65, 6.822], [4.975, 4.147, 11.791], [0.195, 0.317, 14.529], [0.64, 10.018, 6.839], [0.274, 8.526, 6.348], [4.538, 0.976, 7.508], [1.678, 1.941, 10.043], [1.712, 7.989, 5.71], [8.905, 0.954, 11.776], [6.125, 3.975, 18.942], [2.253, 5.805, 20.798], [10.168, 9.132, 18.446], [10.226, 2.31, 20.592], [0.592, 0.534, 18.762], [2.254, 9.306, 20.801], [2.397, 4.264, 17.156], [5.074, 5.87, 18.424], [8.668, 9.638, 17.282], [10.208, 5.772, 18.476], [9.074, 4.305, 17.884], [3.72, 9.304, 22.199], [6.384, 0.561, 21.097], [7.499, 2.312, 20.8], [4.971, 5.81, 20.615], [6.384, 7.559, 21.097], [3.496, 0.339, 18.697], [5.014, 0.558, 22.572], [8.978, 7.332, 18.222], [7.83, 4.061, 22.616], [4.924, 9.549, 15.035], [3.728, 4.302, 18.596], [0.984, 7.512, 18.987], [7.496, 9.311, 20.802], [0.669, 1.022, 15.904], [3.719, 2.304, 22.199], [8.976, 2.309, 22.18], [10.269, 7.56, 22.546], [7.828, 0.562, 22.614], [10.225, 5.809, 20.592], [3.718, 5.804, 22.197], [4.971, 9.31, 20.616], [3.724, 7.517, 18.792], [7.796, 0.615, 16.245], [2.571, 7.554, 22.615], [1.097, 9.073, 17.044], [2.572, 4.054, 22.615], [5.015, 7.556, 22.572], [1.14, 0.555, 21.08], [5.234, 2.53, 16.621], [9.533, 6.786, 13.892], [1.14, 4.054, 21.077], [5.94, 0.659, 19.014], [2.571, 0.554, 22.62], [4.5, 2.228, 18.596], [8.976, 5.808, 22.179], [2.403, 7.517, 17.359], [0.952, 4.03, 18.872], [10.27, 4.056, 22.548], [8.165, 1.822, 17.765], [10.267, 0.559, 22.547], [5.015, 4.058, 22.573], [5.866, 7.817, 15.265], [4.972, 2.311, 20.616], [6.597, 5.842, 17.047], [3.656, 9.12, 16.742], [4.949, 9.406, 18.509], [6.24, 7.695, 18.848], [2.254, 2.303, 20.801], [7.397, 7.769, 16.854], [1.139, 7.556, 21.077], [8.975, 9.309, 22.18], [2.205, 0.355, 17.066], [7.498, 5.81, 20.8], [1.087, 5.884, 16.952], [0.908, 9.382, 14.227], [7.83, 7.559, 22.614], [6.384, 4.06, 21.098], [10.225, 9.309, 20.592], [6.213, 9.652, 16.841], [8.74, 7.669, 15.4], [7.068, 3.002, 13.021], [6.367, 0.472, 14.774], [3.028, 3.531, 15.411], [4.593, 6.412, 14.444], [3.701, 6.032, 16.597], [7.22, 3.77, 17.1], [1.009, 7.011, 13.459], [0.662, 1.139, 13.224], [10.0, 2.41, 18.48], [7.379, 0.577, 12.965], [2.59, 2.288, 17.632]]}, "structure_after_r2SCAN": {"cell_angstrom": [10.5, 10.5, 28.0], "elements": "O Si Si Si O O O Si O O O O O O O Si O O Si Si O O Si O O Si O O Si O Si O Si O Si O O O Si O O O O O Si Si O O O Si O O O O Si O O Si O O O O O Si O Si O Si Si Si O O O O Hf O O O Hf Hf O Hf O Hf Hf O O Hf O O O O Hf O O O O Hf Hf O O O Hf O O Hf O O O O Hf O Hf Hf O O Hf Hf Hf O O O O O O O O O Hf O O Hf Hf Hf Hf O O O O Hf O O O O O O In O In O O In In O", "tags": "0001010110010101001110110111000101111000000100001001010101111010110001011212121111122222121211121222222211212221121212112122121111212212112221111111111111", "positions_angstrom": [[7.743, 0.365, 5.714], [9.655, 6.299, 8.333], [7.18, 1.645, 6.589], [7.924, 6.923, 10.853], [1.966, 5.513, 5.916], [2.488, 3.392, 9.812], [10.245, 7.582, 7.548], [2.777, 9.65, 10.424], [2.629, 0.764, 10.684], [6.762, 8.245, 5.52], [7.498, 1.3, 8.167], [2.03, 8.866, 11.653], [8.402, 5.485, 7.682], [5.917, 9.562, 12.611], [0.429, 5.288, 8.254], [1.934, 8.36, 13.217], [3.124, 0.401, 6.94], [3.268, 7.054, 7.678], [4.299, 2.307, 15.073], [5.651, 3.546, 12.99], [7.06, 5.56, 11.025], [9.973, 4.476, 5.963], [5.417, 5.685, 11.205], [4.96, 6.693, 12.351], [5.882, 6.712, 7.507], [8.391, 3.537, 13.776], [8.638, 7.452, 12.199], [6.835, 10.335, 10.343], [1.796, 0.036, 7.81], [5.55, 1.588, 6.39], [4.544, 6.226, 8.265], [3.724, 0.768, 15.245], [3.195, 3.532, 8.357], [9.121, 6.766, 9.775], [10.214, 1.833, 12.128], [6.716, 7.939, 10.46], [9.729, 3.065, 13.047], [1.057, 1.199, 8.705], [6.973, 10.341, 8.716], [4.412, 6.795, 5.38], [4.245, 4.676, 7.883], [9.366, 8.758, 5.528], [4.045, 2.17, 8.466], [8.082, 2.763, 15.167], [7.913, 9.271, 6.109], [8.308, 4.665, 6.285], [7.144, 5.593, 5.481], [2.264, 9.379, 8.856], [4.811, 2.275, 13.52], [2.872, 6.86, 6.101], [5.365, 10.351, 8.358], [4.683, 6.196, 9.854], [7.734, 9.245, 7.757], [4.329, 9.184, 10.528], [6.051, 6.814, 5.895], [0.473, 2.444, 10.878], [7.751, 3.126, 6.259], [5.84, 9.168, 11.041], [3.398, 8.303, 13.982], [5.784, 4.564, 14.22], [9.141, 0.216, 14.488], [1.903, 3.441, 7.345], [8.644, 5.099, 14.011], [0.908, 4.65, 6.822], [5.033, 4.143, 11.624], [0.284, 0.288, 14.39], [0.64, 10.018, 6.839], [0.274, 8.526, 6.348], [4.538, 0.976, 7.508], [1.716, 1.954, 10.013], [1.712, 7.989, 5.71], [9.032, 0.869, 11.635], [6.322, 3.987, 18.678], [2.447, 5.812, 20.521], [10.33, 9.136, 18.19], [10.42, 2.317, 20.314], [0.797, 0.525, 18.523], [2.448, 9.313, 20.524], [2.571, 4.26, 16.881], [5.246, 5.867, 18.168], [8.795, 9.666, 17.096], [10.402, 5.79, 18.195], [9.322, 4.319, 17.528], [3.913, 9.311, 21.921], [6.578, 0.568, 20.819], [7.693, 2.32, 20.522], [5.165, 5.818, 20.337], [6.578, 7.566, 20.82], [3.668, 0.353, 18.449], [5.208, 0.565, 22.294], [9.161, 7.336, 17.984], [8.024, 4.068, 22.338], [5.073, 9.516, 14.765], [3.921, 4.285, 18.303], [1.176, 7.513, 18.717], [7.69, 9.318, 20.524], [0.78, 1.036, 15.742], [3.913, 2.311, 21.921], [9.17, 2.317, 21.902], [10.462, 7.567, 22.269], [8.022, 0.57, 22.337], [10.419, 5.816, 20.314], [3.912, 5.812, 21.919], [5.165, 9.317, 20.338], [3.904, 7.497, 18.529], [7.877, 0.643, 16.08], [2.765, 7.561, 22.337], [1.257, 9.072, 16.801], [2.765, 4.062, 22.337], [5.209, 7.563, 22.294], [1.333, 0.562, 20.802], [5.385, 2.456, 16.368], [9.632, 6.764, 13.716], [1.333, 4.062, 20.799], [6.13, 0.658, 18.727], [2.765, 0.561, 22.342], [4.664, 2.219, 18.331], [9.17, 5.816, 21.902], [2.574, 7.527, 17.098], [1.152, 4.042, 18.606], [10.464, 4.063, 22.27], [8.367, 1.862, 17.555], [10.461, 0.566, 22.27], [5.209, 4.065, 22.295], [6.031, 7.796, 15.061], [5.166, 2.318, 20.338], [6.767, 5.854, 16.807], [3.813, 9.127, 16.528], [5.109, 9.411, 18.246], [6.422, 7.71, 18.585], [2.448, 2.31, 20.523], [7.557, 7.794, 16.642], [1.333, 7.563, 20.799], [9.169, 9.316, 21.902], [2.374, 0.345, 16.821], [7.692, 5.817, 20.522], [1.279, 5.893, 16.677], [0.967, 9.335, 14.125], [8.023, 7.566, 22.336], [6.578, 4.067, 20.82], [10.418, 9.316, 20.314], [6.358, 9.651, 16.59], [8.94, 7.65, 15.243], [7.192, 2.973, 12.744], [6.481, 0.498, 14.564], [3.216, 3.512, 15.154], [4.763, 6.328, 14.351], [3.888, 6.018, 16.353], [7.427, 3.806, 16.872], [1.107, 6.959, 13.328], [0.781, 1.078, 13.073], [10.244, 2.4, 18.174], [7.457, 0.554, 12.765], [2.748, 2.286, 17.372]]}, "run_times": ["melt and quench of 2 cells with the learned potential PET-MAD, 64 runs (154 atoms): 1,990 to 5,156 s each on 4 vCPUs (AMD EPYC, Intel Xeon).", "r²SCAN relaxation, 127 runs (154 atoms): 94 to 569 s each on 16 vCPUs (AMD EPYC, Intel Xeon).", "HSE06 single point, 4 runs (154 atoms): 332 to 412 s each on 16 vCPUs (AMD EPYC)."]}